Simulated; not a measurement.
{"title": "Rh dissolved in CuAl₂", "series": ["Guests in CuAl₂, on the Al site", "Guests in CuAl₂, on the Cu site", "Rh in intermetallic compounds, on a host atom's site"], "method": "Plane-wave PAW DFT in our DFT code, in a neutral periodic cell of the ideal crystal, of fixed size, at 0 K, with no zero-point energy or spin–orbit coupling. The learned potential PET-MAD-S 1.6 proposed starting structures, and gives none of the values. r²SCAN relaxed them with quicker settings: a 2×2×2 k-mesh, a smearing of 0.2 eV, coarser grids, larger cores for a host's late metals, and plane waves that fade out around 390 eV. r²SCAN's energies are single points at those structures, on a 6×6×5 mesh (interpolated from a coarser one) with that cutoff at 450 eV and a search for lower electronic and magnetic states, and are extrapolated from a smearing of 0.1 eV to none. PBEsol, RPBE and optB86b-vdW gave single points on the coarse mesh, with spin only where r²SCAN has moments and with those structures stretched to each one's own lattice, and take r²SCAN's correction for the mesh.", "definitions": "A solution energy is that of putting one guest atom in the crystal, and is positive where that costs energy. The guest comes from face-centred cubic Rh. A removed host atom goes to a reservoir at either of two limits. Each is where the host meets that pure element (face-centred cubic Cu; face-centred cubic Al) or, if that comes first, where the other element's vacancies cost nothing. Each method has its own limits, which are named as in r²SCAN. These are outer bounds, which ignore antisites, the host's other compounds and any that the guest would form. A relaxation volume is by how much the defect would swell the crystal at a fixed shape (which the bulk modulus also assumes), from the cell's pressure. The strain energy is roughly what that swelling would take off the solution energy, and hasn't been taken off. A route's highest saddle includes the making of any vacancy, and so is its activation energy in equilibrium, along its easiest direction. Routes and sites that aren't listed aren't compared, and may be lower.", "known_errors": "These solution energies haven't been checked against measurements. In compounds, activation energies were on average 51% off the measured ones, and 9 of 10 were too high. That misses our mark for the values. In tests, a final mesh 1.6 times as dense moved 9 solution energies by 0.03 eV on average (0.9% of their size, and 0.06 eV at most). Cells of twice the size moved 15 solution energies by 0.05 eV on average (1.4% of their size, and 0.19 eV at most). VASP in our DFT code's place moved 9 solution energies by 0.01 eV on average (0.3% of their size, and 0.03 eV at most).", "doubts": ["Some of these results are doubtful; see the notes after them."], "host": {"name": "CuAl₂", "structure": "the θ phase", "space_group": "I4/mcm (140)", "r²SCAN lattice constants, Å": [6.001, 6.001, 4.801], "r²SCAN bulk modulus, GPa": 114, "supercell": "96 sites, at least 12 Å from their images", "formation energy, eV per atom": {"r²SCAN": -0.16, "PBEsol": -0.17, "RPBE": -0.15, "optB86b-vdW": -0.16}, "r²SCAN mean Bader charges, e": {"Cu": -2.1, "Al": 1.06}, "r²SCAN chemical potentials, in eV from the pure elements'": {"Cu-rich": {"Cu": 0.0, "Al": -0.24}, "Al-rich": {"Cu": -0.48, "Al": 0.0}}}, "sites": {"on the Cu site": {"solution energy, eV": {"against pure Cu": {"r²SCAN": -1.64, "PBEsol": -1.53, "RPBE": -1.57, "optB86b-vdW": -1.54}, "Cu-rich": {"r²SCAN": -1.64, "PBEsol": -1.53, "RPBE": -1.57, "optB86b-vdW": -1.54}, "Al-rich": {"r²SCAN": -2.13, "PBEsol": -2.05, "RPBE": -2.02, "optB86b-vdW": -2.02}}, "agreement": "r²SCAN, PBEsol, RPBE and optB86b-vdW put its value against pure Cu from -1.64 to -1.53 eV, a spread of 7% of r²SCAN's value.", "in r²SCAN": {"guest's nearest atoms' distances, Å": {"Cu": [2.5, 2.5], "Al": [2.54, 2.54, 2.54, 2.54, 2.54, 2.54, 2.54, 2.54]}, "guest's Bader charge, e": -3.83, "guest's Bader volume, Å³": 29.8, "guest's moment, μB": 0.0, "relaxation volume, Å³": 3.3, "those distances in the perfect crystal, Å": {"Cu": [2.4, 2.4], "Al": [2.56, 2.56, 2.56, 2.56, 2.56, 2.56, 2.56, 2.56]}, "guest's distance from the site, Å": 0.0, "largest move of a host atom, Å": 0.1, "strain energy of the fixed cell, eV": 0.0, "atoms around the guest (x y z from it, Å)": "Cu 0.00 0.00 2.50; Cu 0.00 0.00 -2.50; Al -2.03 0.93 -1.21; Al 0.95 2.03 -1.20; Al 0.93 -2.03 1.21; Al 2.03 -0.93 -1.21; Al -2.03 -0.95 1.20; Al -0.95 -2.03 -1.20; Al -0.93 2.04 1.21; Al 2.03 0.95 1.20"}}, "on the Al site": {"solution energy, eV": {"against pure Al": {"r²SCAN": -0.74, "PBEsol": -0.51, "RPBE": -0.52, "optB86b-vdW": -0.47}, "Cu-rich": {"r²SCAN": -0.98, "PBEsol": -0.77, "RPBE": -0.75, "optB86b-vdW": -0.71}, "Al-rich": {"r²SCAN": -0.74, "PBEsol": -0.51, "RPBE": -0.52, "optB86b-vdW": -0.47}}, "agreement": "r²SCAN, PBEsol, RPBE and optB86b-vdW put its value against pure Al from -0.74 to -0.47 eV, a spread of 36% of r²SCAN's value.", "in r²SCAN": {"guest's nearest atoms' distances, Å": {"Al": [2.46, 2.75, 2.76, 2.88, 2.89, 2.9, 2.9, 3.07, 3.07], "Cu": [2.71, 2.71, 2.72, 2.72]}, "guest's Bader charge, e": -1.51, "guest's Bader volume, Å³": 22.2, "guest's moment, μB": 0.0, "relaxation volume, Å³": -4.6, "those distances in the perfect crystal, Å": {"Cu": [2.56, 2.56, 2.56, 2.56], "Al": [2.7, 2.85, 2.85, 3.07, 3.07, 3.07, 3.07, 3.19, 3.19, 3.19, 3.19]}, "guest's distance from the site, Å": 0.26, "largest move of a host atom, Å": 0.24, "strain energy of the fixed cell, eV": 0.01, "atoms around the guest (x y z from it, Å)": "Al -1.74 1.74 -0.01; Cu -0.83 -2.30 1.18; Cu 2.30 0.83 1.18; Cu 2.29 0.83 -1.20; Cu -0.83 -2.30 -1.20; Al 1.16 -1.16 2.20; Al 1.16 -1.16 -2.22; Al -1.69 -0.20 2.33; Al 0.20 1.69 2.33; Al -1.69 -0.20 -2.35; Al 0.20 1.69 -2.35; Al -2.80 -1.26 -0.01; Al 1.26 2.80 -0.01; Al 1.25 -3.16 -0.01; Al 3.16 -1.25 -0.01"}}}, "compared": {"Cu-rich": {"lowest of these sites": {"r²SCAN": "Cu site", "PBEsol": "Cu site", "RPBE": "Cu site", "optB86b-vdW": "Cu site"}, "each route's highest saddle over the guest on its lowest site, eV": {"by Al vacancies": {"r²SCAN": 2.63, "PBEsol": 2.75, "RPBE": 2.5, "optB86b-vdW": 2.65}}}, "Al-rich": {"lowest of these sites": {"r²SCAN": "Cu site", "PBEsol": "Cu site", "RPBE": "Cu site", "optB86b-vdW": "Cu site"}, "each route's highest saddle over the guest on its lowest site, eV": {"by Al vacancies": {"r²SCAN": 3.59, "PBEsol": 3.8, "RPBE": 3.41, "optB86b-vdW": 3.61}}}}, "notes_on_the_results": {"doubts": ["The route by Al vacancies has doubts, which its own record lists."]}, "run_times": ["r²SCAN relaxation of the perfect supercell, in our DFT code (96 atoms): 31 s on 16 vCPUs (AMD EPYC).", "r²SCAN single points at the full cutoff, on the fine mesh with a search for lower electronic states, and on the coarse mesh, in our DFT code, 3 runs (96 atoms): 420 to 916 s each on 16 vCPUs (AMD EPYC, Intel Xeon).", "single points in PBEsol, RPBE, optB86b-vdW, in our DFT code, 3 runs (96 atoms): 53 to 308 s each on 8 vCPUs (AMD EPYC, Intel Xeon).", "relaxations of a reference crystal or molecule in each functional, in our DFT code, 8 runs (1 to 6 atoms): 5 to 119 s each on 8 vCPUs (AMD EPYC).", "a search for single sites' forms with the learned potential PET-MAD-S 1.6, which only proposes structures, 2 runs (96 atoms): 74 to 95 s each on 4 vCPUs (AMD EPYC).", "r²SCAN relaxations of one site, in our DFT code, 2 runs (96 atoms): 104 to 135 s each on 8 vCPUs (Intel Xeon)."]}